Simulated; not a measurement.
{"formula": "C22H22MnN8O6S2", "space_group": "P-1", "property": "orbital make-up of the electronic states", "method": {"name": "r²SCAN+rVV10, with Löwdin's projections of the states", "program": "our DFT code", "known_error": "In our tests on 61 crystals, our DFT code and VASP agreed within 0.05 eV on a centre and 1 point on a share nine times in ten, but another choice of orbitals often changes a share by 10 to 60% of itself, and typically moves a centre by 0.1 eV, or by 0.3 for an early metal's d and 0.7 for a metal's p."}, "notes": ["Our DFT code projects the states on free atoms' orbitals, made orthogonal by Löwdin's method, and our own script averages over energy, so counts and shares are approximate.", "A shell's centre is the mean energy of the middle 80% of its filled states, over all its element's atoms, and its marks are the means around their 10% and 90% points. Its count includes its share of the bonds, so a formally empty shell has one too.", "Energies are from the valence-band top, and states are counted down to −12 eV. A shell may have gaps between its marks, so its centre is a mean and needn't be a level. Weight in a distant band can pull a mark far out, and the centre too.", "The shares of the highest filled and the lowest empty state are means over any states that are degenerate with them. Those within 0.3 eV can differ, since a flatter band nearby can outweigh that state.", "The rest of the states lies in shells that aren't named, such as most elements' outer s, or in no orbital, as between the atoms. Most metals' empty p shells aren't projected on, so their neighbours' counts and shares take in part of that weight.", "The remaining notes are on the crystal's structure and ground state.", "Without a U, the gap in r²SCAN+rVV10 of a compound with moments on an open d shell can be several times too narrow.", "r²SCAN+rVV10 can choose the wrong magnetic order, or give one to a crystal that really has none."], "caution": "The crystal's structure or ground state is in some doubt; see the notes after the results.", "structure": {"cell": {"a": 7.876, "b": 9.708, "c": 9.922, "alpha": 59.76, "beta": 85.48, "gamma": 75.18}, "sites": [["Mn", "1a", 0, 0, 0], ["C", "2i", 0.1416, 0.9438, 0.7111], ["C", "2i", 0.1656, 0.1766, 0.674], ["C", "2i", 0.1808, 0.2572, 0.0122], ["C", "2i", 0.1902, 0.0276, 0.5611], ["C", "2i", 0.2466, 0.6105, 0.621], ["C", "2i", 0.2595, 0.5973, 0.4892], ["C", "2i", 0.3381, 0.0087, 0.1537], ["C", "2i", 0.3959, 0.555, 0.7208], ["C", "2i", 0.4166, 0.1093, 0.1717], ["C", "2i", 0.4233, 0.5293, 0.4493], ["C", "2i", 0.4438, 0.5154, 0.3123], ["O", "2i", 0.1426, 0.4781, 0.2667], ["O", "2i", 0.1801, 0.7563, 0.1386], ["O", "2i", 0.3293, 0.5699, 0.0463], ["N", "2i", 0.1264, 0.0381, 0.7804], ["N", "2i", 0.1905, 0.1023, 0.0536], ["N", "2i", 0.2054, 0.1748, 0.5401], ["N", "2i", 0.315, 0.2659, 0.0812], ["H", "2i", 0.0816, 0.3639, 0.9326], ["H", "2i", 0.1181, 0.8227, 0.7747], ["H", "2i", 0.1644, 0.2796, 0.6889], ["H", "2i", 0.1196, 0.6618, 0.6497], ["H", "2i", 0.1435, 0.6401, 0.4139], ["H", "2i", 0.2175, 0.2757, 0.436], ["H", "2i", 0.2141, 0.9971, 0.4696], ["H", "2i", 0.3351, 0.3718, 0.0685], ["H", "2i", 0.3778, 0.877, 0.2038], ["H", "2i", 0.3855, 0.5666, 0.8242], ["H", "2i", 0.466, 0.9145, 0.7633], ["S", "2i", 0.2606, 0.5852, 0.1802]], "relaxed_in": "r²SCAN+rVV10", "starting_structure": "a measured one from the Crystallography Open Database"}, "values": {"filled_shells": {"Mn 3d": {"electrons_per_atom": 5.2, "centre_eV": -2.11, "lower_mark_eV": -4.9, "upper_mark_eV": -0.3}, "C 2p": {"electrons_per_atom": 2.6, "centre_eV": -6.28, "lower_mark_eV": -10.6, "upper_mark_eV": -2.2}, "O 2p": {"electrons_per_atom": 4.8, "centre_eV": -5.22, "lower_mark_eV": -8.8, "upper_mark_eV": -3.1}, "N 2p": {"electrons_per_atom": 3.4, "centre_eV": -6.34, "lower_mark_eV": -11.4, "upper_mark_eV": -3.4}, "H 1s": {"electrons_per_atom": 0.6, "centre_eV": -8.07, "lower_mark_eV": -11.3, "upper_mark_eV": -5.7}, "S 3p": {"electrons_per_atom": 1.3, "centre_eV": -8.44, "lower_mark_eV": -10.0, "upper_mark_eV": -5.9}}, "shares_within_0.3_eV_of_the_valence_band_top_percent": {"Mn 3d": 62, "N 2p": 23, "C 2p": 2, "H 1s": 1, "the rest": 12}, "shares_within_0.3_eV_of_the_conduction_band_bottom_percent": {"C 2p": 91, "O 2p": 3, "S 3p": 1, "the rest": 4}, "shares_of_the_highest_filled_state_percent": {"Mn 3d": 61, "N 2p": 24, "C 2p": 2, "H 1s": 1, "the rest": 12}, "shares_of_the_lowest_empty_state_percent": {"C 2p": 91, "O 2p": 3, "S 3p": 1, "the rest": 4}, "other_spins_edge_below_the_valence_band_top_eV": 1.81, "other_spins_edge_above_the_conduction_band_bottom_eV": 0.01, "top_and_bottom_have_opposite_spins": false}, "ground_state": {"method": "r²SCAN+rVV10", "program": "our DFT code", "energy_above_hull_meV_per_atom": 211, "magnetic_order": "ferromagnetic", "kind_of_order_is_decided_in_this_method": false}, "notes_on_the_results": {"notes": ["What a shell has below the lowest energy that is counted, as in the 2s bands of N, O and F, is left out, so its count can be short. That limit may run through a band here, so the marks and centres of C 2p, N 2p, H 1s and S 3p may depend on it.", "The remaining notes are on the crystal's structure and ground state.", "The magnetic order is undecided, since the lowest states are too close to rank with confidence. The spins lie 7.9 Å or more apart and hardly couple, so they would be paramagnetic at all but the lowest temperatures."]}, "run_times": {"this_property": ["Our DFT code, r²SCAN+rVV10 single point with density of states (61 atoms, 36 k-points, 392-point k-mesh for the density of states, spin-polarised): 7.1 min on 16 vCPUs (AMD EPYC)."]}}